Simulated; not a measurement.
{"formula": "Ba3SrMg2Te2O12", "space_group": "R3m", "property": "elastic stiffness", "method": {"name": "r²SCAN, from the stresses under strains of about 1% with the atoms relaxed, at 0 K", "program": "dft", "known_error": "In our tests of r²SCAN on semiconductors and insulators without moments, the bulk modulus was typically 6% from the measured one (167 crystals), and the shear modulus 4%, mostly too high (57)."}, "notes": ["The constants are the independent ones, in Voigt's notation, with x along a and y in the plane of a and b.", "The first three moduli are a polycrystal's, as Hill's means of Reuss's and Voigt's bounds, and they give the sound speeds and the Debye temperature. The hydrostatic bulk modulus is a single crystal's, in the limit of zero pressure. The minimum conductivity is Cahill's estimate of what vibrations alone would carry in the same solid fully disordered, at high temperature, and isn't the crystal's.", "An elastically stable crystal can still have unstable vibrations.", "The values leave out spin–orbit coupling.", "The remaining notes are on the crystal's structure and ground state.", "The gap in r²SCAN is typically 20 to 30% too narrow, by our tests."], "values": {"bulk_modulus_GPa": 128, "shear_modulus_GPa": 82.7, "young_modulus_GPa": 204, "poisson_ratio": 0.23, "elastically_stable": true, "elastic_constants_GPa": {"C11": 250, "C12": 74.2, "C13": 60.5, "C33": 263, "C44": 74.2, "C14": -18.7}, "density_g_per_cm3": 6.25, "hydrostatic_bulk_modulus_GPa": 128, "bulk_modulus_bounds_GPa": [128, 128], "shear_modulus_bounds_GPa": [80.2, 85.2], "universal_anisotropy_index": 0.31, "bulk_over_shear_modulus": 1.55, "young_moduli_along_x_y_z_GPa": [213, 213, 241], "linear_compressibilities_along_x_y_z_per_TPa": [2.6, 2.6, 2.6], "longitudinal_sound_speed_km_per_s": 6.18, "transverse_sound_speed_km_per_s": 3.64, "mean_sound_speed_km_per_s": 4.03, "debye_temperature_K": 508, "minimum_lattice_thermal_conductivity_W_per_m_K": 1.3}, "structure": {"cell": {"a": 5.719, "c": 27.992}, "sites": [["Ba", "3a", 0, 0, 0], ["Ba", "3a", 0, 0, 0.2495], ["Ba", "3a", 0, 0, 0.4992], ["Sr", "3a", 0, 0, 0.7498], ["Mg", "3a", 0, 0, 0.1242], ["Mg", "3a", 0, 0, 0.6251], ["Te", "3a", 0, 0, 0.3753], ["Te", "3a", 0, 0, 0.8739], ["O", "9b", 0.1579, 0.8421, 0.8335], ["O", "9b", 0.1608, 0.8392, 0.336], ["O", "9b", 0.1739, 0.8261, 0.0815], ["O", "9b", 0.1741, 0.8259, 0.5807]], "relaxed_in": "r²SCAN", "starting_structure": "a calculated one from the Materials Project"}, "ground_state": {"method": "r²SCAN", "program": "dft", "energy_above_hull_meV_per_atom": 5, "magnetic_order": "none"}, "run_times": {"this_property": ["r²SCAN relaxation in a fixed cell for the elastic constants, 5 runs (20 atoms, 108 k-points): from 18 s (3 steps) to 36 s (5 steps) on 16 vCPUs (AMD EPYC), summing to 2.6 min."]}}